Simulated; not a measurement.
{"series": "A free film of monoclinic (P2₁/c) Hf0.5Zr0.5O2 with (001) faces, 6 layers of cations thick, at its crystal's own lattice, with n × (NH3 taken up) on each face of the cell", "what_changes": "the number n", "about": "These values are gathered from the members' own records, and the series may have further members that aren't given here. A pair of members is compared in the methods that have both. The methods disagree on it if two put it in opposite orders, each by more than any stated margin, and it's otherwise too close to tell if one is within that margin. Signs are counted likewise. A percentage is null where the mean size is within the margin. Agreement between methods doesn't show that they're right.", "quantities": [{"quantity": "the mean surface energy of its two faces, against free NH3 at 0 K, in J/m²", "methods_and_checks": ["Single points, in VASP unless another code is named, on r²SCAN+rVV10 structures that the learned potential PET-MAD searched, at 0 K with static nuclei. One-shot HSE06 is HSE06's energy and levels on r²SCAN+rVV10's orbitals, without self-consistency. r²SCAN+rVV10's adsorption energies of water, with no vibrations, against 10 heats measured on oxides' powders: 39% off on average (our mark is 25%), and 10 are too large in size; the changes between them are 59% off (mark 50%), and 26 of 33 go the right way. This missed our marks. r²SCAN+rVV10's adsorption energies of water and ammonia, with no vibrations, against 6 from thermal desorption off single faces of TiO2 and MgO: 24% off on average (our mark is 25%), and 5 are too large in size; the changes between them are 40% off (mark 50%), and 6 of 6 go the right way. This met our marks. r²SCAN+rVV10's surface energies with water, against 7 measured on powders: 62% off on average (our mark is 25%), and 0 are too large in size; the changes between them are 92% off (mark 50%), and 13 of 17 go the right way. This missed our marks. A search with twice the effort, from another seed, found a lower form, by over 0.02 J/m², in 3 of 34 films with an ending or moved ions that keep their phase. The largest gain was 0.09 J/m², or 8% of their mean surface energy. The records give the forms so found, but a film with no such start may have missed as much."], "members": [{"member": "n = 1", "r²SCAN+rVV10": 0.958, "r²SCAN": 0.837, "PBEsol": 0.728, "LDA": 0.685, "one-shot HSE06": 0.805, "HSE06": 0.801}, {"member": "n = 2", "note": "The first empty level of the film lies so near the vacuum's that it may be a state of the vacuum.", "r²SCAN+rVV10": 0.434, "r²SCAN": 0.425, "PBEsol": 0.308, "LDA": 0.039, "one-shot HSE06": 0.504, "HSE06": 0.498}], "agreement": {"margin": 0.02, "all methods": {"on_each_member's_sign": {"agree": 2, "disagree": 0}, "on_each_pair's_order": {"agree": 1, "disagree": 0}}, "r²SCAN against r²SCAN+rVV10": {"on_each_member's_sign": {"agree": 2, "disagree": 0}, "on_each_pair's_order": {"agree": 1, "disagree": 0}, "mean_difference": -0.065, "mean_absolute_difference_as_percent_of_the_mean_size": 9.3, "mean_absolute_difference_in_changes_between_members_as_percent_of_their_mean_size": 21.4}, "PBEsol against r²SCAN+rVV10": {"on_each_member's_sign": {"agree": 2, "disagree": 0}, "on_each_pair's_order": {"agree": 1, "disagree": 0}, "mean_difference": -0.178, "mean_absolute_difference_as_percent_of_the_mean_size": 25.6, "mean_absolute_difference_in_changes_between_members_as_percent_of_their_mean_size": 19.8}, "LDA against r²SCAN+rVV10": {"on_each_member's_sign": {"agree": 2, "disagree": 0}, "on_each_pair's_order": {"agree": 1, "disagree": 0}, "mean_difference": -0.334, "mean_absolute_difference_as_percent_of_the_mean_size": 48.0, "mean_absolute_difference_in_changes_between_members_as_percent_of_their_mean_size": 23.3}, "one-shot HSE06 against r²SCAN+rVV10": {"on_each_member's_sign": {"agree": 2, "disagree": 0}, "on_each_pair's_order": {"agree": 1, "disagree": 0}, "mean_difference": -0.0415, "mean_absolute_difference_as_percent_of_the_mean_size": 16.0, "mean_absolute_difference_in_changes_between_members_as_percent_of_their_mean_size": 42.6}, "HSE06 against r²SCAN+rVV10": {"on_each_member's_sign": {"agree": 2, "disagree": 0}, "on_each_pair's_order": {"agree": 1, "disagree": 0}, "mean_difference": -0.0465, "mean_absolute_difference_as_percent_of_the_mean_size": 15.9, "mean_absolute_difference_in_changes_between_members_as_percent_of_their_mean_size": 42.2}}}, {"quantity": "the film's energy over the compound's usual crystal, against free NH3 at 0 K, in meV per cation", "methods_and_checks": ["Single points, in VASP unless another code is named, on r²SCAN+rVV10 structures that the learned potential PET-MAD searched, at 0 K with static nuclei. One-shot HSE06 is HSE06's energy and levels on r²SCAN+rVV10's orbitals, without self-consistency. r²SCAN+rVV10's adsorption energies of water, with no vibrations, against 10 heats measured on oxides' powders: 39% off on average (our mark is 25%), and 10 are too large in size; the changes between them are 59% off (mark 50%), and 26 of 33 go the right way. This missed our marks. r²SCAN+rVV10's adsorption energies of water and ammonia, with no vibrations, against 6 from thermal desorption off single faces of TiO2 and MgO: 24% off on average (our mark is 25%), and 5 are too large in size; the changes between them are 40% off (mark 50%), and 6 of 6 go the right way. This met our marks. r²SCAN+rVV10's surface energies with water, against 7 measured on powders: 62% off on average (our mark is 25%), and 0 are too large in size; the changes between them are 92% off (mark 50%), and 13 of 17 go the right way. This missed our marks. A search with twice the effort, from another seed, found a lower form, by over 0.02 J/m², in 3 of 34 films with an ending or moved ions that keep their phase. The largest gain was 0.09 J/m², or 8% of their mean surface energy. The records give the forms so found, but a film with no such start may have missed as much."], "members": [{"member": "n = 1", "r²SCAN+rVV10": 265.6, "r²SCAN": 231.9, "PBEsol": 201.5, "LDA": 189.8, "one-shot HSE06": 222.8, "HSE06": 221.7}, {"member": "n = 2", "note": "The first empty level of the film lies so near the vacuum's that it may be a state of the vacuum.", "r²SCAN+rVV10": 120.5, "r²SCAN": 118.0, "PBEsol": 85.2, "LDA": 11.0, "one-shot HSE06": 139.6, "HSE06": 137.9}], "agreement": {"margin": 3.0, "all methods": {"on_each_member's_sign": {"agree": 2, "disagree": 0}, "on_each_pair's_order": {"agree": 1, "disagree": 0}}, "r²SCAN against r²SCAN+rVV10": {"on_each_member's_sign": {"agree": 2, "disagree": 0}, "on_each_pair's_order": {"agree": 1, "disagree": 0}, "mean_difference": -18.1, "mean_absolute_difference_as_percent_of_the_mean_size": 9.4, "mean_absolute_difference_in_changes_between_members_as_percent_of_their_mean_size": 21.5}, "PBEsol against r²SCAN+rVV10": {"on_each_member's_sign": {"agree": 2, "disagree": 0}, "on_each_pair's_order": {"agree": 1, "disagree": 0}, "mean_difference": -49.7, "mean_absolute_difference_as_percent_of_the_mean_size": 25.7, "mean_absolute_difference_in_changes_between_members_as_percent_of_their_mean_size": 19.8}, "LDA against r²SCAN+rVV10": {"on_each_member's_sign": {"agree": 2, "disagree": 0}, "on_each_pair's_order": {"agree": 1, "disagree": 0}, "mean_difference": -92.7, "mean_absolute_difference_as_percent_of_the_mean_size": 48.0, "mean_absolute_difference_in_changes_between_members_as_percent_of_their_mean_size": 23.2}, "one-shot HSE06 against r²SCAN+rVV10": {"on_each_member's_sign": {"agree": 2, "disagree": 0}, "on_each_pair's_order": {"agree": 1, "disagree": 0}, "mean_difference": -11.9, "mean_absolute_difference_as_percent_of_the_mean_size": 16.0, "mean_absolute_difference_in_changes_between_members_as_percent_of_their_mean_size": 42.7}, "HSE06 against r²SCAN+rVV10": {"on_each_member's_sign": {"agree": 2, "disagree": 0}, "on_each_pair's_order": {"agree": 1, "disagree": 0}, "mean_difference": -13.3, "mean_absolute_difference_as_percent_of_the_mean_size": 15.9, "mean_absolute_difference_in_changes_between_members_as_percent_of_their_mean_size": 42.2}}}, {"quantity": "the film's gap, in eV", "methods_and_checks": ["Single points, in VASP unless another code is named, on r²SCAN+rVV10 structures that the learned potential PET-MAD searched, at 0 K with static nuclei. One-shot HSE06 is HSE06's energy and levels on r²SCAN+rVV10's orbitals, without self-consistency. The crystals' ionisation energies in HSE06, one-shot or self-consistent, against 9 from photoemission on oxides and GaN: 7% off on average (our mark is 10%), and 3 are too large in size; the changes between them are 71% off (mark 50%), and 24 of 27 go the right way. This missed our marks. A search with twice the effort, from another seed, found a lower form, by over 0.02 J/m², in 3 of 34 films with an ending or moved ions that keep their phase. The largest gain was 0.09 J/m², or 8% of their mean surface energy. The records give the forms so found, but a film with no such start may have missed as much. With hydrogen on the faces, the levels depend on which of several nearly tied arrangements is lowest. In 33 of our first 94 watered films with several forms, those within 0.1 eV of each other differed by over 0.5 eV in the vacuum's step, and by up to 1.9 eV, or 30% of an ionisation energy. One-shot gaps are wider than self-consistent ones by 10% in TiO2, 32% in CeO2, and within 5% of them in our other compounds that had both."], "members": [{"member": "n = 1", "r²SCAN+rVV10": 3.81, "one-shot HSE06": 4.97, "HSE06": 4.89}, {"member": "n = 2", "note": "The first empty level of the film lies so near the vacuum's that it may be a state of the vacuum.", "r²SCAN+rVV10": 3.66, "one-shot HSE06": 4.28, "HSE06": 4.19}], "agreement": {"margin": 0.05, "all methods": {"on_each_member's_sign": {"agree": 2, "disagree": 0}, "on_each_pair's_order": {"agree": 1, "disagree": 0}}, "one-shot HSE06 against r²SCAN+rVV10": {"on_each_member's_sign": {"agree": 2, "disagree": 0}, "on_each_pair's_order": {"agree": 1, "disagree": 0}, "mean_difference": 0.89, "mean_absolute_difference_as_percent_of_the_mean_size": 23.8, "mean_absolute_difference_in_changes_between_members_as_percent_of_their_mean_size": 360.0}, "HSE06 against r²SCAN+rVV10": {"on_each_member's_sign": {"agree": 2, "disagree": 0}, "on_each_pair's_order": {"agree": 1, "disagree": 0}, "mean_difference": 0.805, "mean_absolute_difference_as_percent_of_the_mean_size": 21.6, "mean_absolute_difference_in_changes_between_members_as_percent_of_their_mean_size": 366.7}}}, {"quantity": "the crystal's ionisation energy through the film's faces, as their mean, in eV", "methods_and_checks": ["Single points, in VASP unless another code is named, on r²SCAN+rVV10 structures that the learned potential PET-MAD searched, at 0 K with static nuclei. One-shot HSE06 is HSE06's energy and levels on r²SCAN+rVV10's orbitals, without self-consistency. The crystals' ionisation energies in HSE06, one-shot or self-consistent, against 9 from photoemission on oxides and GaN: 7% off on average (our mark is 10%), and 3 are too large in size; the changes between them are 71% off (mark 50%), and 24 of 27 go the right way. This missed our marks. A search with twice the effort, from another seed, found a lower form, by over 0.02 J/m², in 3 of 34 films with an ending or moved ions that keep their phase. The largest gain was 0.09 J/m², or 8% of their mean surface energy. The records give the forms so found, but a film with no such start may have missed as much. With hydrogen on the faces, the levels depend on which of several nearly tied arrangements is lowest. In 33 of our first 94 watered films with several forms, those within 0.1 eV of each other differed by over 0.5 eV in the vacuum's step, and by up to 1.9 eV, or 30% of an ionisation energy. One-shot gaps are wider than self-consistent ones by 10% in TiO2, 32% in CeO2, and within 5% of them in our other compounds that had both."], "members": [{"member": "n = 1", "r²SCAN+rVV10": 6.51, "one-shot HSE06": 7.24, "HSE06": 7.21}, {"member": "n = 2", "note": "The first empty level of the film lies so near the vacuum's that it may be a state of the vacuum.", "r²SCAN+rVV10": 4.6, "one-shot HSE06": 5.34, "HSE06": 5.26}], "agreement": {"margin": 0.05, "all methods": {"on_each_member's_sign": {"agree": 2, "disagree": 0}, "on_each_pair's_order": {"agree": 1, "disagree": 0}}, "one-shot HSE06 against r²SCAN+rVV10": {"on_each_member's_sign": {"agree": 2, "disagree": 0}, "on_each_pair's_order": {"agree": 1, "disagree": 0}, "mean_difference": 0.735, "mean_absolute_difference_as_percent_of_the_mean_size": 13.2, "mean_absolute_difference_in_changes_between_members_as_percent_of_their_mean_size": 0.5}, "HSE06 against r²SCAN+rVV10": {"on_each_member's_sign": {"agree": 2, "disagree": 0}, "on_each_pair's_order": {"agree": 1, "disagree": 0}, "mean_difference": 0.68, "mean_absolute_difference_as_percent_of_the_mean_size": 12.2, "mean_absolute_difference_in_changes_between_members_as_percent_of_their_mean_size": 2.1}}}, {"quantity": "the energy of the change from the bare film, against free NH3 at 0 K, in eV for each (NH3 taken up)", "methods_and_checks": ["Single points, in VASP unless another code is named, on r²SCAN+rVV10 structures that the learned potential PET-MAD searched, at 0 K with static nuclei. One-shot HSE06 is HSE06's energy and levels on r²SCAN+rVV10's orbitals, without self-consistency. r²SCAN+rVV10's adsorption energies of water, with no vibrations, against 10 heats measured on oxides' powders: 39% off on average (our mark is 25%), and 10 are too large in size; the changes between them are 59% off (mark 50%), and 26 of 33 go the right way. This missed our marks. r²SCAN+rVV10's adsorption energies of water and ammonia, with no vibrations, against 6 from thermal desorption off single faces of TiO2 and MgO: 24% off on average (our mark is 25%), and 5 are too large in size; the changes between them are 40% off (mark 50%), and 6 of 6 go the right way. This met our marks. r²SCAN+rVV10's surface energies with water, against 7 measured on powders: 62% off on average (our mark is 25%), and 0 are too large in size; the changes between them are 92% off (mark 50%), and 13 of 17 go the right way. This missed our marks. A search with twice the effort, from another seed, found a lower form, by over 0.02 J/m², in 3 of 34 films with an ending or moved ions that keep their phase. The largest gain was 0.09 J/m², or 8% of their mean surface energy. The records give the forms so found, but a film with no such start may have missed as much."], "members": [{"member": "n = 1", "r²SCAN+rVV10": -1.604, "r²SCAN": -1.383, "PBEsol": -1.48, "LDA": -2.027, "one-shot HSE06": -1.226, "HSE06": -1.229}, {"member": "n = 2", "note": "The first empty level of the film lies so near the vacuum's that it may be a state of the vacuum.", "r²SCAN+rVV10": -1.237, "r²SCAN": -1.033, "PBEsol": -1.089, "LDA": -1.55, "one-shot HSE06": -0.863, "HSE06": -0.866}], "agreement": {"margin": 0.03, "all methods": {"on_each_member's_sign": {"agree": 2, "disagree": 0}, "on_each_pair's_order": {"agree": 1, "disagree": 0}}, "r²SCAN against r²SCAN+rVV10": {"on_each_member's_sign": {"agree": 2, "disagree": 0}, "on_each_pair's_order": {"agree": 1, "disagree": 0}, "mean_difference": 0.213, "mean_absolute_difference_as_percent_of_the_mean_size": 15.0, "mean_absolute_difference_in_changes_between_members_as_percent_of_their_mean_size": 4.6}, "PBEsol against r²SCAN+rVV10": {"on_each_member's_sign": {"agree": 2, "disagree": 0}, "on_each_pair's_order": {"agree": 1, "disagree": 0}, "mean_difference": 0.136, "mean_absolute_difference_as_percent_of_the_mean_size": 9.6, "mean_absolute_difference_in_changes_between_members_as_percent_of_their_mean_size": 6.5}, "LDA against r²SCAN+rVV10": {"on_each_member's_sign": {"agree": 2, "disagree": 0}, "on_each_pair's_order": {"agree": 1, "disagree": 0}, "mean_difference": -0.368, "mean_absolute_difference_as_percent_of_the_mean_size": 25.9, "mean_absolute_difference_in_changes_between_members_as_percent_of_their_mean_size": 30.0}, "one-shot HSE06 against r²SCAN+rVV10": {"on_each_member's_sign": {"agree": 2, "disagree": 0}, "on_each_pair's_order": {"agree": 1, "disagree": 0}, "mean_difference": 0.376, "mean_absolute_difference_as_percent_of_the_mean_size": 26.5, "mean_absolute_difference_in_changes_between_members_as_percent_of_their_mean_size": 1.1}, "HSE06 against r²SCAN+rVV10": {"on_each_member's_sign": {"agree": 2, "disagree": 0}, "on_each_pair's_order": {"agree": 1, "disagree": 0}, "mean_difference": 0.373, "mean_absolute_difference_as_percent_of_the_mean_size": 26.3, "mean_absolute_difference_in_changes_between_members_as_percent_of_their_mean_size": 1.1}}}, {"quantity": "the mean surface stress, in N/m", "methods_and_checks": ["Single points, in VASP unless another code is named, on r²SCAN+rVV10 structures that the learned potential PET-MAD searched, at 0 K with static nuclei. One-shot HSE06 is HSE06's energy and levels on r²SCAN+rVV10's orbitals, without self-consistency. It hasn't been checked against measurements. A search with twice the effort, from another seed, found a lower form, by over 0.02 J/m², in 3 of 34 films with an ending or moved ions that keep their phase. The largest gain was 0.09 J/m², or 8% of their mean surface energy. The records give the forms so found, but a film with no such start may have missed as much."], "members": [{"member": "n = 1", "r²SCAN+rVV10": 0.24}, {"member": "n = 2", "note": "The first empty level of the film lies so near the vacuum's that it may be a state of the vacuum.", "r²SCAN+rVV10": -0.92}]}]}